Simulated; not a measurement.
{"formula": "Y3AuSn3", "space_group": "C2/m", "property": "relaxed structure and formation energy", "method": {"name": "r²SCAN", "program": "dft", "known_error": "On alloys and other crystals with few anions or none in our tests, it missed measured formation enthalpies by 0.05 eV per atom and volumes by 1.5% on average. Its competing phases and elements may have used any of our builds. Put on one zero, their energies agreed within 0.13 meV per atom in nine of ten, but about one magnetic run in fifty ended in another state."}, "notes": ["A learned potential took the relaxation's first steps, and DFT finished it. No distortion of lower symmetry was looked for, except any that an order of spins or orbitals brings, so the crystal may be unstable against one.", "The values with spin–orbit coupling rest on a further run, with no atom moved. All the others leave it out.", "The hull is built from a list of measured and predicted phases of these elements, in the same method. Most of those were relaxed by a learned potential and then loosely by DFT, which in a few left the potential's cell as it was.", "In our tests the cohesive energies of 22 transition metals missed by 0.4 eV per atom on average, and a compound carries its elements' errors in proportion.", "The states at the Fermi level are averaged over about 0.1 eV.", "A label such as Y1 counts that element's sites, in the structure's order.", "The formation energy is relative to hcp Y (ferromagnetic in r²SCAN, unlike the real metal; the moments lower that metal by about 40 meV per Y atom), fcc Au and grey Sn.", "Our list of phases has no other structure of this formula, so none was compared.", "r²SCAN puts grey tin, the reference for Sn, about 0.1 eV per atom too far below white tin, the metal (against the real difference in Mehl et al., arXiv:2010.07168). So a metal's formation energy can be about 0.1 eV too high for each Sn atom, as our fit to measured intermetallics also finds, with a wide scatter. That changes its energy above the hull only where elemental Sn is a competing phase."], "values": {"formation_energy_eV_per_atom": -0.834, "energy_above_hull_meV_per_atom": 66, "cohesive_energy_eV_per_atom": 4.49, "band_gap_eV": 0.0, "states_at_fermi_level_per_eV_per_atom": 0.44, "unenhanced_sommerfeld_coefficient_mJ_per_K2_per_mol_of_atoms": 1.04, "density_g_per_cm3": 7.57, "volume_Å3_per_atom": 25.7, "magnetic_order": "none", "formation_energy_with_spin_orbit_eV_per_atom": -0.843, "band_gap_with_spin_orbit_eV": 0.0, "states_at_fermi_level_with_spin_orbit_per_eV_per_atom": 0.43, "dimensions_of_bonding": 3, "is_polar": false, "nearest_neighbours_Å": {"Au–Sn": 2.74, "Sn–Sn": 2.99, "Y–Sn": 3.07}, "neighbours": {"Y1": "7 Sn at 3.15 to 3.61 Å, 3 Au (2 at 3.25 and 1 at 3.30 Å) and 2 Y at 3.75 and 3.85 Å [1 more Au at 3.80 Å]", "Y2": "7 Sn at 3.07 to 3.42 Å and 2 Y at 3.69 and 3.71 Å", "Y3": "6 Sn at 3.12 to 3.38 Å, 2 Au at 3.19 Å and 2 Y at 3.71 and 3.75 Å", "Au": "4 Sn (2 at 2.74, 1 at 2.77 and 1 at 2.92 Å) and 5 Y (2 at 3.19, 2 at 3.25 and 1 at 3.30 Å)", "Sn1": "3 Au (2 at 2.74 and 1 at 2.92 Å), 1 Sn at 2.99 Å and 6 Y at 3.26 to 3.61 Å", "Sn2": "2 Sn at 3.00 and 3.03 Å and 7 Y at 3.07 to 3.42 Å", "Sn3": "1 Au at 2.77 Å, 1 Sn at 3.00 Å and 7 Y at 3.12 to 3.38 Å"}, "lowest_mixture_of_other_formulas": [{"formula": "YSn", "space_group": "Cmcm", "share_of_atoms": 0.571, "formation_energy_eV_per_atom": -0.853, "structure_is_by_analogy": true}, {"formula": "YAuSn", "space_group": "F-43m", "share_of_atoms": 0.429, "formation_energy_eV_per_atom": -0.963, "structure_is_by_analogy": true}], "energy_above_that_mixture_meV_per_atom": 66}, "structure": {"cell": {"a": 11.285, "b": 4.503, "c": 14.991, "beta": 109.15}, "sites": [["Y", "4i", 0.0215, 0, 0.3778], ["Y", "4i", 0.1008, 0, 0.9249], ["Y", "4i", 0.2319, 0, 0.2294], ["Au", "4i", 0.2705, 0, 0.6202], ["Sn", "4i", 0.36, 0, 0.4584], ["Sn", "4i", 0.3725, 0, 0.9238], ["Sn", "4i", 0.4919, 0, 0.772]], "relaxed_in": "r²SCAN", "before_relaxation": {"source": "a calculated one from the Alexandria database", "space_group": "C2/m", "cell": {"a": 11.327, "b": 4.522, "c": 15.014, "beta": 109.01}, "sites": [["Y", "4i", 0.0196, 0, 0.377], ["Y", "4i", 0.1014, 0, 0.9249], ["Y", "4i", 0.23, 0, 0.2291], ["Au", "4i", 0.2725, 0, 0.6211], ["Sn", "4i", 0.3602, 0, 0.4578], ["Sn", "4i", 0.3734, 0, 0.924], ["Sn", "4i", 0.4953, 0, 0.7733]]}}, "notes_on_the_results": {"notes": ["The YAuSn in the mixture lies 51 meV per atom below a measured form, which is in space group P6_3mc (COD 1510305).", "No lower state came from starting with parallel or opposed spins."]}, "run_times": {"relaxation_and_ground_state": ["The learned potential PET-MAD, first guess at the structure, which DFT may not use (14 atoms): 15 s on 4 vCPUs (Intel Xeon).", "r²SCAN single point (14 atoms, 36 k-points, spin-polarised): 56 s on 4 vCPUs (Intel Xeon).", "r²SCAN single point, 11 runs: from 5 s (14 atoms, 120 k-points, light settings) to 42 s (14 atoms, 120 k-points, spin-polarised, light settings) on 16 vCPUs, summing to 3.8 min.", "r²SCAN relaxation (14 atoms, 120 k-points, 6 steps): 14 s on 16 vCPUs (AMD EPYC).", "r²SCAN single point with band energies (14 atoms, 144 k-points, bands at 215 k-points): 59 s on 16 vCPUs (Intel Xeon).", "r²SCAN single point with density of states (14 atoms, 64 k-points, 512-point k-mesh for the density of states): 17 s on 16 vCPUs (Intel Xeon).", "r²SCAN+SOC single point with density of states (14 atoms, 64 k-points, 512-point k-mesh for the density of states): 84 s on 16 vCPUs (Intel Xeon).", "Together these used 1.9 vCPU-hours."]}}